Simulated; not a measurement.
{"formula": "Nd2MgRuO6", "space_group": "P2_1/c", "property": "relaxed structure and formation energy", "method": {"name": "r²SCAN", "program": "our DFT code", "known_error": "On compounds of trivalent lanthanides with 4f in the core in our tests, it missed measured volumes by 1.5% and five formation enthalpies by 0.1 eV per atom on average. Its competing phases and elements may have used any of our builds. Put on one zero, their energies agreed within 0.13 meV per atom in nine of ten, but about one magnetic run in fifty ended in another state."}, "notes": ["A learned potential took the relaxation's first steps, and DFT finished it. No distortion of lower symmetry was looked for, except any that an order of spins or orbitals brings, so the crystal may be unstable against one.", "The hull is built from a list of measured and predicted phases of these elements, in the same method. Most of those were relaxed by a learned potential and then loosely by DFT, which in a few left the potential's cell as it was.", "A label such as O1 counts that element's sites, in the structure's order.", "Our list of phases has no other structure of this formula, so none was compared.", "Nd is calculated as trivalent, with its 4f electrons held in the core, so their moment and levels are left out. Its PAW file is pslibrary's, regenerated with an added f projector that was set by agreement with VASP.", "Holding 4f in the core leaves false steps in formation energy from one lanthanide to the next. In our tests against measurement, and relative to La₂O₃, the sesquioxides in plain r²SCAN are bound too weakly by 0.4 eV for each Pr, 0.25 for Nd and 0.1 for Sm, and too strongly by up to 0.1 for Tb to Er and 0.2 for Tm. Gd's and Lu's, with 4f in the valence, are 0.15 and 0.2 too weak on that scale. The steps are smaller in alloys. The energy above the hull mostly cancels these steps. A frozen 4f shell overstates the lanthanides' contraction. In our r²SCAN tests against measured cells, insulators' volumes were typically 2% too large with Pr or Nd and 1 to 2% too small with Dy to Tm, against 0.5% too large with Y, La or Lu.", "The calculation leaves out spin–orbit coupling, which is strong on Ru, and can change or remove the moments, and with them the order and any gap.", "r²SCAN can choose the wrong magnetic order, or give one to a crystal that really has none."], "caution": "Some of these results are doubtful; see the notes after them.", "structure": {"cell": {"a": 5.47, "b": 5.692, "c": 9.437, "beta": 124.7}, "sites": [["Nd", "4e", 0.267, 0.0626, 0.7509], ["Mg", "2a", 0, 0, 0], ["Ru", "2d", 0.5, 0, 0.5], ["O", "4e", 0.1612, 0.0222, 0.2547], ["O", "4e", 0.2488, 0.6984, 0.0451], ["O", "4e", 0.3524, 0.2057, 0.0512]], "relaxed_in": "r²SCAN", "before_relaxation": {"source": "a calculated one from the Open Quantum Materials Database", "space_group": "P2_1/c", "cell": {"a": 5.451, "b": 5.659, "c": 9.487, "beta": 124.91}, "sites": [["Nd", "4e", 0.2653, 0.0603, 0.7497], ["Mg", "2a", 0, 0, 0], ["Ru", "2d", 0.5, 0, 0.5], ["O", "4e", 0.1573, 0.0241, 0.2514], ["O", "4e", 0.2494, 0.7018, 0.0476], ["O", "4e", 0.3529, 0.2062, 0.0506]]}}, "values": {"formation_energy_eV_per_atom": -2.833, "energy_above_hull_meV_per_atom": 0, "band_gap_eV": 0.44, "gap_is_direct": false, "least_direct_gap_eV": 0.47, "density_g_per_cm3": 7.01, "volume_Å3_per_atom": 12.08, "magnetic_order_without_4f_moments": "ferromagnetic", "kind_of_order_is_decided_in_this_method": false, "net_moment_without_4f_moments_μB_per_formula_unit": 2.0, "dimensions_of_bonding": 3, "is_polar": false, "nearest_neighbours_Å": {"Ru–O": 1.98, "Mg–O": 2.04, "Nd–O": 2.36}, "neighbours": {"Nd": "8 O at 2.36 to 2.72 Å [1 more O at 3.19 Å]", "Mg": "6 O (2 at 2.04, 2 at 2.06 and 2 at 2.08 Å) [MgO₆ octahedron]", "Ru": "6 O (2 at 1.98, 2 at 2.00 and 2 at 2.03 Å) [RuO₆ octahedron]", "O1": "1 Ru at 1.98 Å, 1 Mg at 2.04 Å and 2 Nd at 2.36 and 2.44 Å", "O2": "1 Ru at 2.00 Å, 1 Mg at 2.08 Å and 3 Nd (1 at 2.40, 1 at 2.60 and 1 at 2.72 Å)", "O3": "1 Ru at 2.03 Å, 1 Mg at 2.06 Å and 3 Nd (1 at 2.39, 1 at 2.55 and 1 at 2.72 Å)"}, "shortest_distances_of_other_pairs_Å": {"Nd–Ru": 3.15, "Nd–Mg": 3.16, "Nd–Nd": 3.83, "Mg–Ru": 3.88}, "lowest_mixture_of_other_formulas": [{"formula": "Nd5Ru2O12", "space_group": "C2/m", "share_of_atoms": 0.76, "formation_energy_eV_per_atom": -2.882, "structure_is_by_analogy": true}, {"formula": "MgO", "space_group": "Fm-3m", "share_of_atoms": 0.2, "formation_energy_eV_per_atom": -2.973, "structure_is_from": "the Materials Project"}, {"formula": "RuO2", "space_group": "P4_2/mnm", "share_of_atoms": 0.03, "formation_energy_eV_per_atom": -1.193, "structure_is_from": "the Materials Project"}, {"formula": "Ru", "share_of_atoms": 0.01}], "energy_above_that_mixture_meV_per_atom": -12}, "notes_on_the_results": {"notes": ["Through its 8 O, Nd shares faces with 1 Mg and 1 Ru, edges with 4 Nd, 2 Mg and 2 Ru, and corners with 6 Nd, 1 Mg and 1 Ru. Through its 6 O, Mg shares faces with 2 Nd, edges with 4 Nd, and corners with 2 Nd and 6 Ru. Through its 6 O, Ru shares faces with 2 Nd, edges with 4 Nd, and corners with 2 Nd and 6 Mg.", "The formation energy is relative to double hcp Nd, hcp Mg, hcp Ru and O₂ molecules.", "The magnetic order is undecided, since the lowest states are too close to rank with confidence.", "The band gap is indirect, from a point near k = (0, 0.39, 0) to Γ. Both edges of the gap belong to the minority spin. The least direct gap within one spin lies at a point near k = (0, 0.35, 0). Here k is in the reciprocal axes of the conventional cell.", "Without a U, the gap in r²SCAN of a compound with moments on an open d shell can be several times too narrow."]}, "run_times": {"relaxation_and_ground_state": ["The learned potential PET-OMat, first guess at the structure, which DFT may not use (20 atoms): 9 s on 4 vCPUs (AMD EPYC).", "Our DFT code, r²SCAN single point, 2 runs (20 atoms): 15 s (72 k-points, light settings) and 23 s (36 k-points, spin-polarised) on 4 vCPUs (AMD EPYC).", "Our DFT code, r²SCAN single point, 19 runs (spin-polarised): from 9 s (20 atoms, 72 k-points, light settings) to 74 s (80 atoms, 48 k-points) on 16 vCPUs (AMD EPYC), summing to 8.9 min.", "Our DFT code, r²SCAN relaxation, 3 runs (spin-polarised): from 21 s (20 atoms, 72 k-points, 7 steps) to 5.4 min (40 atoms, 96 k-points, 10 steps) on 16 vCPUs (AMD EPYC), summing to 7.9 min.", "Our DFT code, r²SCAN single point with band energies, 2 runs (20 atoms, 192 k-points, spin-polarised): 30 s (bands at 55 k-points) and 38 s (bands at 165 k-points) on 16 vCPUs (AMD EPYC).", "Together these used 4.8 vCPU-hours."]}}